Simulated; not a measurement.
{"formula": "CsSb(SO4)2", "space_group": "P2_12_12_1", "property": "elastic stiffness", "method": {"name": "r²SCAN, from the stresses under strains of about 1% with the atoms relaxed, at 0 K", "program": "dft", "known_error": "In our tests of r²SCAN on semiconductors and insulators without moments, the bulk modulus was typically 6% from the measured one (167 crystals), and the shear modulus 4%, mostly too high (57)."}, "notes": ["The constants are the independent ones, in Voigt's notation, with x along a and y in the plane of a and b.", "The first three moduli are a polycrystal's, as Hill's means of Reuss's and Voigt's bounds, and they give the sound speeds and the Debye temperature. The hydrostatic bulk modulus is a single crystal's, in the limit of zero pressure. The minimum conductivity is Cahill's estimate of what vibrations alone would carry in the same solid fully disordered, at high temperature, and isn't the crystal's.", "An elastically stable crystal can still have unstable vibrations.", "The values leave out spin–orbit coupling.", "The remaining notes are on the crystal's structure and ground state.", "The gap in r²SCAN is typically 20 to 30% too narrow, by our tests."], "structure": {"cell": {"a": 5.26, "b": 9.715, "c": 14.987}, "sites": [["Cs", "4a", 0.237, 0.1625, 0.2607], ["Sb", "4a", 0.2092, 0.5098, 0.4805], ["S", "4a", 0.2299, 0.1733, 0.903], ["S", "4a", 0.2367, 0.1548, 0.5851], ["O", "4a", 0.0072, 0.0716, 0.6114], ["O", "4a", 0.0074, 0.8707, 0.3931], ["O", "4a", 0.0319, 0.9316, 0.1175], ["O", "4a", 0.0601, 0.1179, 0.8362], ["O", "4a", 0.1368, 0.1425, 0.9954], ["O", "4a", 0.2184, 0.3318, 0.8932], ["O", "4a", 0.2402, 0.2823, 0.6347], ["O", "4a", 0.2444, 0.8319, 0.9887]], "relaxed_in": "r²SCAN", "starting_structure": "a calculated one from the Materials Project"}, "values": {"bulk_modulus_GPa": 22.3, "shear_modulus_GPa": 12.6, "young_modulus_GPa": 31.8, "poisson_ratio": 0.26, "elastically_stable": true, "elastic_constants_GPa": {"C11": 67.2, "C12": 21.1, "C13": 15.7, "C22": 32.5, "C23": 13.5, "C33": 23.0, "C44": 13.0, "C55": 14.3, "C66": 15.9}, "density_g_per_cm3": 3.88, "hydrostatic_bulk_modulus_GPa": 19.7, "bulk_modulus_bounds_GPa": [19.7, 24.8], "shear_modulus_bounds_GPa": [11.7, 13.5], "universal_anisotropy_index": 1.0, "bulk_over_shear_modulus": 1.77, "young_moduli_along_x_y_z_GPa": [50.7, 22.1, 16.5], "linear_compressibilities_along_x_y_z_per_TPa": [2.32, 15.7, 32.7], "longitudinal_sound_speed_km_per_s": 3.17, "transverse_sound_speed_km_per_s": 1.8, "mean_sound_speed_km_per_s": 2.0, "debye_temperature_K": 237, "minimum_lattice_thermal_conductivity_W_per_m_K": 0.6}, "ground_state": {"method": "r²SCAN", "program": "dft", "energy_above_hull_meV_per_atom": 0, "magnetic_order": "none"}, "run_times": {"this_property": ["r²SCAN relaxation in a fixed cell for the elastic constants, 7 runs (48 atoms, 30 k-points): from 79 s (5 steps) to 3.8 min (9 steps) on 16 vCPUs (Intel Xeon), summing to 16 min."]}}